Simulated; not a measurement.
{"formula": "BaHgO2", "space_group": "R-3m", "property": "orbital make-up of the electronic states", "method": {"name": "r²SCAN, with Löwdin's projections of the states", "program": "our DFT code", "known_error": "In our tests on 61 crystals, our DFT code and VASP agreed within 0.05 eV on a centre and 1 point on a share nine times in ten, but another choice of orbitals often changes a share by 10 to 60% of itself, and typically moves a centre by 0.1 eV, or by 0.3 for an early metal's d and 0.7 for a metal's p."}, "notes": ["Our DFT code projects the states on free atoms' orbitals, made orthogonal by Löwdin's method, and our own script averages over energy, so counts and shares are approximate.", "A shell's centre is the mean energy of the middle 80% of its filled states, over all its element's atoms, and its marks are the means around their 10% and 90% points. Its count includes its share of the bonds, so a formally empty shell has one too.", "What a shell has below the lowest energy that is counted, as in the 2s bands of N, O and F, is left out, so its count can be short.", "Energies are from the valence-band top, and states are counted down to −12 eV, or −17 for Ba 5p and Hg 5d. A shell may have gaps between its marks, so its centre is a mean and needn't be a level. Weight in a distant band can pull a mark far out, and the centre too.", "The shares of the highest filled and the lowest empty state are means over any states that are degenerate with them. Those within 0.3 eV can differ, since a flatter band nearby can outweigh that state.", "The empty d shell of Ba is projected on for the shares, and not for the counts.", "The d shell of Ba is wide enough to take in part of the neighbours' states, so its weight in the filled states can be too high.", "These states are calculated without spin–orbit coupling, which would split Ba 5p and Hg 5d.", "The remaining notes are on the crystal's structure and ground state.", "The gap in r²SCAN is typically 20 to 30% too narrow, by our tests."], "caution": "Some of these results are doubtful; see the notes after them.", "values": {"filled_shells": {"Ba 5p": {"electrons_per_atom": 5.9, "centre_eV": -10.4, "lower_mark_eV": -10.6, "upper_mark_eV": -9.5}, "Hg 5d": {"electrons_per_atom": 9.6, "centre_eV": -6.11, "lower_mark_eV": -6.5, "upper_mark_eV": -5.0}, "O 2p": {"electrons_per_atom": 5.3, "centre_eV": -1.41, "lower_mark_eV": -4.6, "upper_mark_eV": -0.2}}, "shares_within_0.3_eV_of_the_valence_band_top_percent": {"O 2p": 85, "Hg 5d": 7, "Ba 5d": 3, "the rest": 5}, "shares_within_0.3_eV_of_the_conduction_band_bottom_percent": {"O 2p": 22, "Ba 5d": 17, "Hg 5d": 7, "the rest": 55}, "shares_of_the_highest_filled_state_percent": {"O 2p": 88, "Hg 5d": 7, "the rest": 5}, "shares_of_the_lowest_empty_state_percent": {"O 2p": 25, "Hg 5d": 13, "Ba 5d": 1, "the rest": 61}}, "structure": {"cell": {"a": 4.125, "c": 19.403}, "sites": [["Ba", "3a", 0, 0, 0], ["Hg", "3b", 0, 0, 0.5], ["O", "6c", 0, 0, 0.3988]], "relaxed_in": "r²SCAN", "starting_structure": "a calculated one from the Materials Project"}, "ground_state": {"method": "r²SCAN", "program": "our DFT code", "energy_above_hull_meV_per_atom": 0, "magnetic_order": "none"}, "notes_on_the_results": {"notes": ["The highest energy at which Ba 5p holds most of the states is −10.13 eV, and the next band begins 3.30 eV above that.", "The rest of the states lies in shells that aren't named, such as most elements' outer s, or in no orbital, as between the atoms. At the conduction-band bottom it is so large that the named shells are a poor description. Most metals' empty p shells aren't projected on, so their neighbours' counts and shares take in part of that weight.", "The remaining notes are on the crystal's structure and ground state.", "Only estimates put some other structures of this formula higher, so one may still be lower. They rest partly on a stored DFT result in our DFT code's r²SCAN+rVV10, shifted by a fit to the scale of our DFT code's r²SCAN, and partly on structures that a learned potential relaxed, and DFT didn't."]}, "run_times": {"this_property": ["Our DFT code, r²SCAN single point with density of states, 2 runs (4 atoms, 7×7×7 k-mesh, 16×16×16 k-mesh for the density of states): 20 to 24 s each on 4 vCPUs (AMD EPYC).", "Of these, the runs added for the analysis of the shells (methods run: r²SCAN) used 96 vCPU-seconds.", "Of these, the runs added for the analysis of the band edges (methods run: r²SCAN) used 80 vCPU-seconds.", "A calculation may also rest on runs that weren't added for it."]}}